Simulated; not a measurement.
{"formula": "BaTiO3", "space_group": "Pm-3m", "property": "electric field gradients and quadrupole couplings", "method": {"name": "r²SCAN", "program": "dft", "known_error": "In our tests on 74 crystals, 83 quadrupole couplings of various elements lay typically 10% from the measured ones, and within 25% four times in five, though small ones can be far off."}, "notes": ["The gradients are for atoms at rest. Vzz is the tensor's principal value of largest size. A coupling is the size of eQVzz/h, for the isotope's tabulated quadrupole moment Q (Stone, IAEA, INDC(NDS)-0833, 2021).", "The remaining notes are on the crystal's structure and ground state.", "A measured crystal that otherwise matches it is reported with a distortion to a lower symmetry, which the calculated one lacks.", "The crystal lies 9 meV per atom above another structure of this formula, a measured one (COD 9016624) in space group R3m.", "A real form can lie above another if it is made at high pressure or temperature. DFT can also misrank two forms, as r²SCAN puts rutile above anatase, and hcp Co above bcc.", "The gap in r²SCAN is typically 20 to 30% too narrow, by our tests."], "structure": {"cell": {"a": 3.994}, "sites": [["Ba", "1a", 0, 0, 0], ["Ti", "1b", 0.5, 0.5, 0.5], ["O", "3c", 0, 0.5, 0.5]], "relaxed_in": "r²SCAN", "starting_structure": "a calculated one from the Materials Project"}, "values": {"sites": {"Ba": {"Vzz_1e21_V_per_m2": 0.0}, "Ti": {"Vzz_1e21_V_per_m2": 0.0}, "O": {"Vzz_1e21_V_per_m2": 2.92, "asymmetry": 0.0, "Vzz_axis": "along ⟨100⟩ (towards a neighbouring Ti)", "isotope": "17O", "quadrupole_coupling_size_MHz": 1.81, "highest_NQR_line_MHz": 0.542}}}, "measured": ["The measured quadrupole coupling of its Ba atoms is 2.8 MHz, for ¹³⁷Ba, at room temperature, for the crystal whose published structure has space group P4mm (quoted by Veerapandiyan et al., arXiv:2111.11179, 2021)."], "ground_state": {"method": "r²SCAN", "program": "dft", "energy_above_hull_meV_per_atom": 9, "magnetic_order": "none"}, "notes_on_the_results": {"notes": ["By Löwdin's projections, O's p orbital along the axis of Vzz holds 1.61 electrons, and the two across it 1.67 each on average. These counts move charge from anions to cations, so they compare only between sites with like neighbours, and to about 0.03 electron. So small an imbalance says little about the gradient."]}, "run_times": {"this_property": ["r²SCAN single point with electric field gradients (5 atoms, 686 k-points): 3 s on 4 vCPUs (AMD EPYC).", "r²SCAN single point (5 atoms, 686 k-points): 2 s on 4 vCPUs (AMD EPYC).", "Together these used 20 vCPU-seconds."]}}